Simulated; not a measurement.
{"formula": "La5Gd3O12", "space_group": "P1", "property": "surface energy and band edges", "of": {"face": "(0 1 -1)", "terminations": ["O, with LaO2 at 0.17 Å beneath it as cut", "LaO, with O at 0.10 Å beneath it as cut"]}, "method": {"name": "r²SCAN on a slab, with HSE06 for the band edges that are marked so", "program": "dft", "known_error": "Magnets with a gap are untested, and on ten faces of other crystals ionisation energies were on average 0.8 eV too low in r²SCAN and 0.4 eV off in HSE06, and up to 1.7 and 1.1 too low."}, "notes": ["The slab was started in the crystal's magnetic order, and no other was tried at the face.", "The band edges are the crystal's own, and leave out the face's states in the gap, which either side may hold.", "The moments are sizes, for each element's outermost atoms, however deep those lie. Each is within a sphere whose radius is about 0.4 of its atom's shortest bond, so a change in that bond at the face changes the value by that alone.", "The cut breaks 10.2 La–O (2.39 to 2.53 Å) and 3.4 Gd–O (2.32 to 2.43 Å) bonds per nm², for the two new faces together.", "The slab's two sides differ, so its energy and stress are their means, and any pair of numbers is in the order of the terminations.", "The slab's atoms weren't shaken in DFT, so any distortion that orders the orbitals at the face may have been missed. In our tests with a U on six faces whose ions have a choice of orbitals, shaking lowered two surface energies, by 12 and 23%.", "The slab is bare and stoichiometric. A learned potential (PET-OMat, with Tb for Gd) chose its cut and starting positions, from which r²SCAN relaxed it, with its middle held. A reconstruction may have been missed.", "The remaining notes are on the crystal's structure and ground state.", "The gap in r²SCAN is typically 20 to 30% too narrow, by our tests.", "r²SCAN can choose the wrong magnetic order, or give one to a crystal that really has none."], "caution": "Some of these results are doubtful; see the notes after them.", "values": {"mean_surface_energy_J_per_m2": 0.98, "ionisation_energy_eV": [4.47, 4.44], "electron_affinity_eV": [0.51, 0.47], "ionisation_energy_hse06_eV": [5.17, 5.14], "electron_affinity_hse06_eV": [0.09, 0.05], "filled_surface_states_above_valence_top_eV": 0.19, "empty_surface_states_below_conduction_bottom_eV": 0.5, "mean_tensile_surface_stress_averaged_over_directions_N_per_m": 0.4, "outer_atoms_move_out_from_slab_middle_A": [{"O": -0.19}, {"La": -0.1, "O": -0.1}], "moment_within_spheres_of_topmost_atoms_μB": [{"Gd": 6.83}, {"Gd": 6.79}], "their_moment_within_spheres_in_the_crystal_μB": [{"Gd": 6.86}, {"Gd": 6.85}]}, "structure": {"cell": {"a": 9.636, "b": 9.663, "c": 9.665, "alpha": 109.42, "beta": 109.34, "gamma": 109.43}, "sites": [["La", "1a", 0, 0, 0], ["La", "1a", 0.0011, 0.5035, 0.5103], ["La", "1a", 0.2249, 0.7523, 0.9771], ["La", "1a", 0.2512, 0.47, 0.2298], ["La", "1a", 0.4983, 0.4943, 0.0012], ["La", "1a", 0.5083, 0.0131, 0.5176], ["La", "1a", 0.7235, 0.7509, 0.4815], ["La", "1a", 0.7535, 0.0331, 0.2878], ["La", "1a", 0.7743, 0.25, 0.0316], ["La", "1a", 0.9771, 0.7293, 0.2574], ["Gd", "1a", 0.0337, 0.2824, 0.7562], ["Gd", "1a", 0.253, 0.9751, 0.7284], ["Gd", "1a", 0.2839, 0.2553, 0.5397], ["Gd", "1a", 0.4691, 0.221, 0.2594], ["Gd", "1a", 0.5277, 0.7785, 0.7553], ["Gd", "1a", 0.7481, 0.531, 0.7828], ["O", "1a", 0.0074, 0.7678, 0.036], ["O", "1a", 0.0354, 0.5123, 0.275], ["O", "1a", 0.038, 0.2647, 0.5016], ["O", "1a", 0.2299, 0.2359, 0.2793], ["O", "1a", 0.2362, 0.9858, 0.4755], ["O", "1a", 0.2543, 0.0233, 0.9809], ["O", "1a", 0.2531, 0.2258, 0.7697], ["O", "1a", 0.2676, 0.5336, 0.0121], ["O", "1a", 0.2748, 0.7352, 0.7477], ["O", "1a", 0.4633, 0.7354, 0.4875], ["O", "1a", 0.4729, 0.9697, 0.2443], ["O", "1a", 0.4844, 0.5283, 0.7579], ["O", "1a", 0.5117, 0.4659, 0.2493], ["O", "1a", 0.5194, 0.0343, 0.7762], ["O", "1a", 0.5408, 0.2814, 0.5357], ["O", "1a", 0.7252, 0.2722, 0.267], ["O", "1a", 0.7308, 0.4627, 0.9826], ["O", "1a", 0.7402, 0.767, 0.2363], ["O", "1a", 0.75, 0.9827, 0.0246], ["O", "1a", 0.7629, 0.7518, 0.7376], ["O", "1a", 0.78, 0.0372, 0.5543], ["O", "1a", 0.9544, 0.4812, 0.7371], ["O", "1a", 0.9855, 0.7556, 0.5299], ["O", "1a", 0.9888, 0.2316, 0.9602]], "relaxed_in": "r²SCAN", "starting_structure": "a guess, made by putting other elements into another crystal's structure, and relaxing or resizing it with learned potentials", "slab": {"atoms": 120, "thickness_A": 23.7, "surface_cell": {"a": 9.64, "b": 9.69, "gamma": 109.4}}}, "ground_state": {"method": "r²SCAN", "program": "dft", "energy_above_hull_meV_per_atom": 14, "magnetic_order": "ferrimagnetic", "kind_of_order_is_decided_in_this_method": false}, "notes_on_the_results": {"notes": ["The lowest of the face's empty states lies only 0.97 eV under the lower of the two vacuum levels. If it's on that side, it may reach well outside the face.", "Another cut of this face gives 0.98 J/m², as the mean of its two sides.", "The remaining notes are on the crystal's structure and ground state.", "The magnetic order is undecided, since the lowest states are too close to rank with confidence.", "The gap depends on the order: in r²SCAN and on the same k-points, another state, with opposed spins and no net moment, has a gap that is 0.06 eV wider."]}, "run_times": {"this_property": ["The learned potential PET-OMat, first guess at the structure, which DFT may not use (40 atoms): 11 s on 4 vCPUs (AMD EPYC).", "The learned potential PET-OMat, screening and relaxations of candidate slabs, 5 runs: from 65 s (at most 96 atoms, 1 face) to 6.7 min (at most 200 atoms, 7 faces) on 16 vCPUs, summing to 15 min.", "r²SCAN single point, 29 runs (spin-polarised): from 64 s (40 atoms, 36 k-points) to 13 min (240 atoms, 4 k-points, cell with vacuum) on 16 vCPUs, summing to 1.8 h.", "r²SCAN relaxation in a fixed cell, 12 runs (4 k-points, spin-polarised, cell with vacuum): from 1.7 min (80 atoms, 5 steps) to 5.4 min (120 atoms, 6 steps) on 16 vCPUs, summing to 40 min.", "r²SCAN single point with band energies, 8 runs (spin-polarised): from 23 s (40 atoms, 8 k-points, bands at 1 k-point) to 12 min (120 atoms, 9 k-points, bands at 14 k-points, cell with vacuum) on 16 vCPUs (AMD EPYC), summing to 67 min.", "HSE06 single point with band energies (40 atoms, 8 k-points, bands at 3 k-points, spin-polarised): 97 s on 32 vCPUs (AMD EPYC).", "HSE06 single point, 6 runs (80 atoms, 4 k-points, spin-polarised, cell with vacuum): 6.3 to 9.6 min each on 16 vCPUs, summing to 48 min.", "Together these used 75 vCPU-hours.", "These runs were for 7 cuts of its faces together."]}}